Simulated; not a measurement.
{"series": "on several surfaces: first HfCp(NMe₂)₃ binds at X–H and loses NMe₂ as HNMe₂; and in this step H₂O replaces the grafted group's NMe₂ with OH, releasing HNMe₂", "what_changes": "the surface", "about": "These values are gathered from the members' own records, and the series may have further members that aren't given here. A pair of members is compared in the methods that have both. The methods disagree on it if two put it in opposite orders, each by more than any stated margin, and it's otherwise too close to tell if one is within that margin. Signs are counted likewise. A percentage is null where the mean size is within the margin. Agreement between methods doesn't show that they're right.", "quantities": [{"quantity": "the barrier from the lowest earlier minimum on the surface to the saddle, in eV"}, {"quantity": "the largest rise on the whole way from the reactants to the products, any desorption included, in eV", "methods_and_checks": ["Plane-wave PAW DFT on slabs in the DFT code, with no zero-point terms. A learned potential proposed the structures, r²SCAN+rVV10 converged them, and any other method is a single point on those. This sort of step missed our check against measurements. Against 4 measured apparent activation energies, of silanes with silica's OH and of water with Al–CH₃, with zero-point terms added, r²SCAN+rVV10 was off by 0.27 eV on average (31% of their mean size), and too low in 2. On the same structures the error was 0.26 eV (30%) in HSE06-D3(BJ), 0.28 eV (33%) in rev-vdW-DF2, 0.48 eV (56%) in RPBE. Of 5 differences over 0.3 eV between those cases, r²SCAN+rVV10 had the right sign in 3, and was off by 0.45 eV (55%) on average. One reference was measured in supercritical CO₂, and one is our slope through two measured rates. No barrier of a metal precursor, or on a nitride, was checked. As a rough test of energies, one molecule's ligand exchanges in r²SCAN+rVV10 released this share of a whole cycle's measured heat, which includes the film's condensation: 72% for Al₂O₃. RPBE has no dispersion term, so can put a state that dispersion binds, as it does a large adsorbed molecule, far too high. The methods' agreement is therefore also counted without it."], "members": [{"member": "amorphous HfO₂ with 6.7 OH per nm²", "note": "Its own record lists a doubt. It counts from the gas bound at another site. It lies at whichever site of one amorphous patch its own search chose, so a difference from another member can be that of their sites.", "r²SCAN+rVV10": 0.72, "HSE06-D3(BJ)": 0.76, "rev-vdW-DF2": 0.67, "RPBE": 0.42, "ωB97M-V": 0.81}, {"member": "amorphous InGaZnO₄ with 6.9 OH per nm²", "note": "Its own record lists a doubt. Its largest rise ends at a product far above its lowest. It lies at whichever site of one amorphous patch its own search chose, so a difference from another member can be that of their sites.", "r²SCAN+rVV10": 1.81, "HSE06-D3(BJ)": 1.71, "rev-vdW-DF2": 1.69, "RPBE": 0.58}, {"member": "amorphous Ta₂O₅ with 4.7 OH per nm²", "note": "Other bonds changed too, so its value isn't this step's."}, {"member": "hydroxylated hexagonal La₂O₃(0001), with 10.0 OH per nm²", "note": "Its own record lists a doubt. It counts from the gas bound at another site.", "r²SCAN+rVV10": 0.22, "HSE06-D3(BJ)": 0.27, "rev-vdW-DF2": 0.22, "RPBE": 0.31, "ωB97M-V": 0.25}, {"member": "hydroxylated monoclinic HfO₂(-111), with 2.3 terminal OH and 2.3 bridging OH per nm²", "note": "Its own record lists a doubt. It counts from the gas bound at another site. Its saddle is very loose, or another motion's.", "r²SCAN+rVV10": 1.65, "HSE06-D3(BJ)": 1.67, "rev-vdW-DF2": 1.55, "RPBE": 1.28, "ωB97M-V": 1.74}, {"member": "hydroxylated monoclinic HfO₂(001), with 7.6 bridging OH per nm²", "note": "Its own record lists a doubt. Its largest rise ends at a product far above its lowest.", "r²SCAN+rVV10": 0.86, "HSE06-D3(BJ)": 0.86, "rev-vdW-DF2": 0.87, "RPBE": 0.93, "ωB97M-V": 0.91}, {"member": "hydroxylated monoclinic ZrO₂(-111), with 4.5 bridging OH per nm²", "note": "Its own record lists a doubt. Its largest rise ends at a product far above its lowest.", "r²SCAN+rVV10": 1.01, "HSE06-D3(BJ)": 0.97, "rev-vdW-DF2": 0.86, "RPBE": 1.07, "ωB97M-V": 1.08}, {"member": "hydroxylated monoclinic ZrO₂(001), with 7.5 bridging OH per nm²", "note": "Its own record lists a doubt. It counts from the gas bound at another site. Its saddle is very loose, or another motion's.", "r²SCAN+rVV10": 1.06, "HSE06-D3(BJ)": 0.93, "rev-vdW-DF2": 0.98, "RPBE": 0.83, "ωB97M-V": 1.17}, {"member": "α-cristobalite SiO₂(101) with 4.9 single silanols per nm²", "note": "No saddle was found, and the barrier is unknown."}], "agreement": {"margin": 0.03, "all methods but RPBE": {"on_each_member's_sign": {"agree": 7, "disagree": 0}, "on_each_pair's_order": {"agree": 19, "disagree": 1, "too_close_to_tell": 1}}, "all methods": {"on_each_member's_sign": {"agree": 7, "disagree": 0}, "on_each_pair's_order": {"agree": 14, "disagree": 6, "too_close_to_tell": 1}}, "HSE06-D3(BJ) against r²SCAN+rVV10": {"on_each_member's_sign": {"agree": 7, "disagree": 0}, "on_each_pair's_order": {"agree": 20, "disagree": 1}, "mean_difference": -0.0229, "mean_absolute_difference_as_percent_of_the_mean_size": 5.2, "mean_absolute_difference_in_changes_between_members_as_percent_of_their_mean_size": 12.9}, "rev-vdW-DF2 against r²SCAN+rVV10": {"on_each_member's_sign": {"agree": 7, "disagree": 0}, "on_each_pair's_order": {"agree": 20, "disagree": 0, "too_close_to_tell": 1}, "mean_difference": -0.07, "mean_absolute_difference_as_percent_of_the_mean_size": 7.0, "mean_absolute_difference_in_changes_between_members_as_percent_of_their_mean_size": 11.3}, "ωB97M-V against r²SCAN+rVV10": {"on_each_member's_sign": {"agree": 6, "disagree": 0}, "on_each_pair's_order": {"agree": 15, "disagree": 0}, "mean_difference": 0.0733, "mean_absolute_difference_as_percent_of_the_mean_size": 8.0, "mean_absolute_difference_in_changes_between_members_as_percent_of_their_mean_size": 6.5}, "RPBE against r²SCAN+rVV10": {"on_each_member's_sign": {"agree": 7, "disagree": 0}, "on_each_pair's_order": {"agree": 15, "disagree": 6}, "mean_difference": -0.273, "mean_absolute_difference_as_percent_of_the_mean_size": 32.1, "mean_absolute_difference_in_changes_between_members_as_percent_of_their_mean_size": 76.1}}}, {"quantity": "the saddle's energy from the gas, in eV"}, {"quantity": "the adsorption energy, in eV", "methods_and_checks": ["Plane-wave PAW DFT on slabs in the DFT code, with no zero-point terms. A learned potential proposed the structures, r²SCAN+rVV10 converged them, and any other method is a single point on those. This sort of step missed our check against measurements. Against 4 measured apparent activation energies, of silanes with silica's OH and of water with Al–CH₃, with zero-point terms added, r²SCAN+rVV10 was off by 0.27 eV on average (31% of their mean size), and too low in 2. On the same structures the error was 0.26 eV (30%) in HSE06-D3(BJ), 0.28 eV (33%) in rev-vdW-DF2, 0.48 eV (56%) in RPBE. Of 5 differences over 0.3 eV between those cases, r²SCAN+rVV10 had the right sign in 3, and was off by 0.45 eV (55%) on average. One reference was measured in supercritical CO₂, and one is our slope through two measured rates. No barrier of a metal precursor, or on a nitride, was checked. As a rough test of energies, one molecule's ligand exchanges in r²SCAN+rVV10 released this share of a whole cycle's measured heat, which includes the film's condensation: 72% for Al₂O₃. RPBE has no dispersion term, so can put a state that dispersion binds, as it does a large adsorbed molecule, far too high. The methods' agreement is therefore also counted without it."], "members": [{"member": "amorphous HfO₂ with 6.7 OH per nm²", "note": "Its own record lists a doubt. It lies at whichever site of one amorphous patch its own search chose, so a difference from another member can be that of their sites.", "r²SCAN+rVV10": -0.89, "HSE06-D3(BJ)": -0.81, "rev-vdW-DF2": -0.76, "RPBE": -0.27, "ωB97M-V": -0.9}, {"member": "amorphous InGaZnO₄ with 6.9 OH per nm²", "note": "Its own record lists a doubt. Its largest rise ends at a product far above its lowest. It lies at whichever site of one amorphous patch its own search chose, so a difference from another member can be that of their sites.", "r²SCAN+rVV10": -0.99, "HSE06-D3(BJ)": -0.92, "rev-vdW-DF2": -0.88, "RPBE": -0.28}, {"member": "amorphous Ta₂O₅ with 4.7 OH per nm²", "note": "Its own record lists a doubt. It counts from a metastable form of the surface, which other members may not. Its largest rise ends at a product far above its lowest. It lies at whichever site of one amorphous patch its own search chose, so a difference from another member can be that of their sites.", "r²SCAN+rVV10": -0.82, "HSE06-D3(BJ)": -0.7, "rev-vdW-DF2": -0.68, "RPBE": -0.11, "ωB97M-V": -0.82}, {"member": "hydroxylated hexagonal La₂O₃(0001), with 10.0 OH per nm²", "note": "Its own record lists a doubt. In its adsorbed state a bond of the surface's own has already changed.", "r²SCAN+rVV10": -0.84, "HSE06-D3(BJ)": -0.73, "rev-vdW-DF2": -0.72, "RPBE": -0.32, "ωB97M-V": -0.78}, {"member": "hydroxylated monoclinic HfO₂(-111), with 2.3 terminal OH and 2.3 bridging OH per nm²", "note": "Its own record lists a doubt.", "r²SCAN+rVV10": -1.35, "HSE06-D3(BJ)": -1.25, "rev-vdW-DF2": -1.17, "RPBE": -0.6, "ωB97M-V": -1.34}, {"member": "hydroxylated monoclinic HfO₂(001), with 7.6 bridging OH per nm²", "note": "Its own record lists a doubt. Its largest rise ends at a product far above its lowest.", "r²SCAN+rVV10": -0.98, "HSE06-D3(BJ)": -0.87, "rev-vdW-DF2": -0.82, "RPBE": -0.2, "ωB97M-V": -0.95}, {"member": "hydroxylated monoclinic ZrO₂(-111), with 4.5 bridging OH per nm²", "note": "Its own record lists a doubt. In its adsorbed state a bond of the surface's own has already changed. Its largest rise ends at a product far above its lowest.", "r²SCAN+rVV10": -1.23, "HSE06-D3(BJ)": -1.23, "rev-vdW-DF2": -1.09, "RPBE": -0.6, "ωB97M-V": -1.16}, {"member": "hydroxylated monoclinic ZrO₂(001), with 7.5 bridging OH per nm²", "note": "Its own record lists a doubt.", "r²SCAN+rVV10": -0.96, "HSE06-D3(BJ)": -0.85, "rev-vdW-DF2": -0.82, "RPBE": -0.21, "ωB97M-V": -0.94}, {"member": "α-cristobalite SiO₂(101) with 4.9 single silanols per nm²", "r²SCAN+rVV10": -0.79, "HSE06-D3(BJ)": -0.76, "rev-vdW-DF2": -0.72, "RPBE": -0.34, "ωB97M-V": -0.7}], "agreement": {"margin": 0.03, "all methods but RPBE": {"on_each_member's_sign": {"agree": 9, "disagree": 0}, "on_each_pair's_order": {"agree": 29, "disagree": 2, "too_close_to_tell": 5}}, "all methods": {"on_each_member's_sign": {"agree": 9, "disagree": 0}, "on_each_pair's_order": {"agree": 18, "disagree": 12, "too_close_to_tell": 6}}, "HSE06-D3(BJ) against r²SCAN+rVV10": {"on_each_member's_sign": {"agree": 9, "disagree": 0}, "on_each_pair's_order": {"agree": 29, "disagree": 0, "too_close_to_tell": 7}, "mean_difference": 0.0811, "mean_absolute_difference_as_percent_of_the_mean_size": 8.2, "mean_absolute_difference_in_changes_between_members_as_percent_of_their_mean_size": 21.5}, "rev-vdW-DF2 against r²SCAN+rVV10": {"on_each_member's_sign": {"agree": 9, "disagree": 0}, "on_each_pair's_order": {"agree": 30, "disagree": 0, "too_close_to_tell": 6}, "mean_difference": 0.132, "mean_absolute_difference_as_percent_of_the_mean_size": 13.4, "mean_absolute_difference_in_changes_between_members_as_percent_of_their_mean_size": 16.6}, "ωB97M-V against r²SCAN+rVV10": {"on_each_member's_sign": {"agree": 8, "disagree": 0}, "on_each_pair's_order": {"agree": 25, "disagree": 0, "too_close_to_tell": 3}, "mean_difference": 0.0338, "mean_absolute_difference_as_percent_of_the_mean_size": 3.7, "mean_absolute_difference_in_changes_between_members_as_percent_of_their_mean_size": 18.7}, "RPBE against r²SCAN+rVV10": {"on_each_member's_sign": {"agree": 9, "disagree": 0}, "on_each_pair's_order": {"agree": 18, "disagree": 10, "too_close_to_tell": 8}, "mean_difference": 0.658, "mean_absolute_difference_as_percent_of_the_mean_size": 66.9, "mean_absolute_difference_in_changes_between_members_as_percent_of_their_mean_size": 60.9}}}, {"quantity": "the reaction energy, in eV", "methods_and_checks": ["Plane-wave PAW DFT on slabs in the DFT code, with no zero-point terms. A learned potential proposed the structures, r²SCAN+rVV10 converged them, and any other method is a single point on those. This sort of step missed our check against measurements. Against 4 measured apparent activation energies, of silanes with silica's OH and of water with Al–CH₃, with zero-point terms added, r²SCAN+rVV10 was off by 0.27 eV on average (31% of their mean size), and too low in 2. On the same structures the error was 0.26 eV (30%) in HSE06-D3(BJ), 0.28 eV (33%) in rev-vdW-DF2, 0.48 eV (56%) in RPBE. Of 5 differences over 0.3 eV between those cases, r²SCAN+rVV10 had the right sign in 3, and was off by 0.45 eV (55%) on average. One reference was measured in supercritical CO₂, and one is our slope through two measured rates. No barrier of a metal precursor, or on a nitride, was checked. As a rough test of energies, one molecule's ligand exchanges in r²SCAN+rVV10 released this share of a whole cycle's measured heat, which includes the film's condensation: 72% for Al₂O₃. RPBE has no dispersion term, so can put a state that dispersion binds, as it does a large adsorbed molecule, far too high. The methods' agreement is therefore also counted without it."], "members": [{"member": "amorphous HfO₂ with 6.7 OH per nm²", "note": "Its own record lists a doubt. It lies at whichever site of one amorphous patch its own search chose, so a difference from another member can be that of their sites.", "r²SCAN+rVV10": -0.93, "HSE06-D3(BJ)": -0.86, "rev-vdW-DF2": -0.93, "RPBE": -1.64, "ωB97M-V": -0.86}, {"member": "amorphous InGaZnO₄ with 6.9 OH per nm²", "note": "Its own record lists a doubt. Its largest rise ends at a product far above its lowest. It lies at whichever site of one amorphous patch its own search chose, so a difference from another member can be that of their sites.", "r²SCAN+rVV10": -0.53, "HSE06-D3(BJ)": -0.49, "rev-vdW-DF2": -0.52, "RPBE": -1.06}, {"member": "amorphous Ta₂O₅ with 4.7 OH per nm²", "note": "Its own record lists a doubt. It counts from a metastable form of the surface, which other members may not. Its largest rise ends at a product far above its lowest. It lies at whichever site of one amorphous patch its own search chose, so a difference from another member can be that of their sites.", "r²SCAN+rVV10": -1.15, "HSE06-D3(BJ)": -1.03, "rev-vdW-DF2": -0.95, "RPBE": -0.86, "ωB97M-V": -1.14}, {"member": "hydroxylated hexagonal La₂O₃(0001), with 10.0 OH per nm²", "note": "Its own record lists a doubt.", "r²SCAN+rVV10": -1.34, "HSE06-D3(BJ)": -1.26, "rev-vdW-DF2": -1.23, "RPBE": -1.61, "ωB97M-V": -1.38}, {"member": "hydroxylated monoclinic HfO₂(-111), with 2.3 terminal OH and 2.3 bridging OH per nm²", "note": "Its own record lists a doubt.", "r²SCAN+rVV10": -1.1, "HSE06-D3(BJ)": -1.02, "rev-vdW-DF2": -1.07, "RPBE": -1.77, "ωB97M-V": -1.02}, {"member": "hydroxylated monoclinic HfO₂(001), with 7.6 bridging OH per nm²", "note": "Its own record lists a doubt. Its largest rise ends at a product far above its lowest.", "r²SCAN+rVV10": -1.33, "HSE06-D3(BJ)": -1.24, "rev-vdW-DF2": -1.3, "RPBE": -2.05, "ωB97M-V": -1.2}, {"member": "hydroxylated monoclinic ZrO₂(-111), with 4.5 bridging OH per nm²", "note": "Its own record lists a doubt. Its largest rise ends at a product far above its lowest.", "r²SCAN+rVV10": -1.62, "HSE06-D3(BJ)": -1.53, "rev-vdW-DF2": -1.51, "RPBE": -1.91, "ωB97M-V": -1.61}, {"member": "hydroxylated monoclinic ZrO₂(001), with 7.5 bridging OH per nm²", "note": "Its own record lists a doubt.", "r²SCAN+rVV10": -1.15, "HSE06-D3(BJ)": -1.07, "rev-vdW-DF2": -1.18, "RPBE": -2.03, "ωB97M-V": -1.03}, {"member": "α-cristobalite SiO₂(101) with 4.9 single silanols per nm²", "r²SCAN+rVV10": -0.64, "HSE06-D3(BJ)": -0.65, "rev-vdW-DF2": -0.61, "RPBE": -0.98, "ωB97M-V": -0.66}], "agreement": {"margin": 0.03, "all methods but RPBE": {"on_each_member's_sign": {"agree": 9, "disagree": 0}, "on_each_pair's_order": {"agree": 31, "disagree": 3, "too_close_to_tell": 2}}, "all methods": {"on_each_member's_sign": {"agree": 9, "disagree": 0}, "on_each_pair's_order": {"agree": 22, "disagree": 11, "too_close_to_tell": 3}}, "HSE06-D3(BJ) against r²SCAN+rVV10": {"on_each_member's_sign": {"agree": 9, "disagree": 0}, "on_each_pair's_order": {"agree": 33, "disagree": 0, "too_close_to_tell": 3}, "mean_difference": 0.0711, "mean_absolute_difference_as_percent_of_the_mean_size": 6.7, "mean_absolute_difference_in_changes_between_members_as_percent_of_their_mean_size": 9.7}, "rev-vdW-DF2 against r²SCAN+rVV10": {"on_each_member's_sign": {"agree": 9, "disagree": 0}, "on_each_pair's_order": {"agree": 32, "disagree": 1, "too_close_to_tell": 3}, "mean_difference": 0.0544, "mean_absolute_difference_as_percent_of_the_mean_size": 5.6, "mean_absolute_difference_in_changes_between_members_as_percent_of_their_mean_size": 19.8}, "ωB97M-V against r²SCAN+rVV10": {"on_each_member's_sign": {"agree": 8, "disagree": 0}, "on_each_pair's_order": {"agree": 25, "disagree": 0, "too_close_to_tell": 3}, "mean_difference": 0.045, "mean_absolute_difference_as_percent_of_the_mean_size": 5.2, "mean_absolute_difference_in_changes_between_members_as_percent_of_their_mean_size": 22.5}, "RPBE against r²SCAN+rVV10": {"on_each_member's_sign": {"agree": 9, "disagree": 0}, "on_each_pair's_order": {"agree": 23, "disagree": 9, "too_close_to_tell": 4}, "mean_difference": -0.458, "mean_absolute_difference_as_percent_of_the_mean_size": 48.0, "mean_absolute_difference_in_changes_between_members_as_percent_of_their_mean_size": 98.5}}}]}